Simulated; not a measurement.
{"formula": "CuIn3Se5", "space_group": "P1", "property": "spin–orbit splittings at the band edges", "method": {"name": "r²SCAN with spin–orbit coupling", "program": "dft", "known_error": "In our tests on 11 semiconductors with no atom heavier than tellurium, r²SCAN's split-off energies were typically 5% under the measured ones (in Carrier and Wei, arXiv:cond-mat/0403409), while its gaps are usually too narrow, and its spin splittings have had only one test against measurement (Sakano et al., arXiv:1205.3005)."}, "notes": ["The bands, and so the gap, were made self-consistent with spin–orbit coupling, with no atom moved.", "The remaining notes are on the crystal's structure and ground state.", "r²SCAN+rVV10 puts Cu's and Ag's filled d levels too high, so such a compound's gap is typically 0.6 to 1.1 eV too narrow, and can close."], "caution": "Some of these results are doubtful; see the notes after them.", "values": {"r²SCAN_gap_without_the_coupling_eV": 0.58, "r²SCAN_gap_with_the_coupling_eV": 0.55, "valence_top_at": "Γ", "conduction_bottom_at": "Γ", "valence_split_off_energy_eV": 0.15, "valence_spin_splitting_meV": 0, "valence_spin_splitting_coefficient_α_eV_Å": 0.31, "conduction_spin_splitting_meV": 0, "conduction_spin_splitting_coefficient_α_eV_Å": 0.16}, "measured": ["Measured on CuIn3Se5 (phase not stated): band gap 1.23 eV.", "Measured on CuIn3Se5 (phase not stated): band gap 1.21 eV (298 K)."], "structure": {"cell": {"a": 5.736, "b": 7.06, "c": 7.08, "alpha": 80.2, "beta": 66.19, "gamma": 66.24}, "sites": [["Cu", "1a", 0, 0, 0], ["In", "1a", 0.4312, 0.3665, 0.8015], ["In", "1a", 0.6547, 0.5809, 0.1975], ["In", "1a", 0.8395, 0.8003, 0.5813], ["Se", "1a", 0.0921, 0.2536, 0.1195], ["Se", "1a", 0.2747, 0.4571, 0.484], ["Se", "1a", 0.4509, 0.7052, 0.9007], ["Se", "1a", 0.6509, 0.9188, 0.2889], ["Se", "1a", 0.9229, 0.0933, 0.683]], "relaxed_in": "r²SCAN+rVV10", "starting_structure": "a calculated one from the Materials Project"}, "ground_state": {"method": "r²SCAN+rVV10", "program": "dft", "energy_above_hull_meV_per_atom": 4, "magnetic_order": "none"}, "notes_on_the_results": {"notes": ["r²SCAN's gap with the coupling, 0.55 eV, is well under HSE06's with spin–orbit coupling, 1.16, which can make the spin splittings many times too large.", "Without the coupling, the valence edge at Γ has three levels within 235 meV. With it, the second pair of levels there lies 84 meV lower than the first, and the third 289 meV lower. That fits one threefold level which the crystal field has split, with a split-off energy of 150 meV, though the levels' orbitals weren't examined.", "Without the coupling, the conduction edge isn't a threefold level that lies clear of the other bands, so it gets no split-off energy.", "Spins at the valence edge: the band's two branches lie within 1 meV of each other. Near Γ they part by 2αk, with a linear coefficient α of 0.31 eV Å roughly along [0 1 −3], 0.11 roughly along [3 0 −1], and 0.05 at right angles to both. The spins keep mostly to one axis, roughly along [3 −3 −1]. Their component along it makes up 93% of their squared length, with each direction of k weighted by its splitting squared. But the spin–orbit field that splits the branches keeps less to one axis than the spins do, since they follow it more fully along some axes than along others. The field's share, which is the largest α² over the sum of α² along α's three principal axes, is 87%, and counts as the overall share. Rashba's pattern makes up 62% of the spins' squared length, with the same weights.", "Spins at the conduction edge: the band's two branches lie within 1 meV of each other. Near Γ they part by 2αk, with a linear coefficient α of 0.16 eV Å roughly along [1 1 −2], 0.09 roughly along [1 0 0], and next to nothing at right angles to both. The spins mix Rashba's pattern with Dresselhaus's. Their component along any one axis makes up at most 72% of their squared length, with each direction of k weighted by its splitting squared. Rashba's pattern makes up 78% of the spins' squared length, with the same weights."]}, "run_times": {"this_property": ["r²SCAN single point, 2 runs (9 atoms): 15 s (48 k-points) and 55 s (210 k-points) on 4 vCPUs.", "r²SCAN single point with band energies (9 atoms, 120 k-points, bands at 314 k-points): 4 s on one H100 GPU.", "r²SCAN single point with band energies, 3 runs (9 atoms, 120 k-points): from 16 s (bands at 8 k-points) to 35 s (bands at 7 k-points) on 4 vCPUs, summing to 68 s.", "r²SCAN+SOC single point with band energies (9 atoms, 80 k-points, with a search for the band edges over many further k-points): 72 s on 16 vCPUs (AMD EPYC).", "Together these used 28 vCPU-minutes and 4 s of an H100."]}}